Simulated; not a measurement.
{"formula": "WPd12Al3", "space_group": "P4/mmm", "property": "Bader charges", "method": {"name": "r²SCAN, with Bader's analysis of the density", "program": "our DFT code", "known_error": "In our tests on over 100 crystals, our DFT code's and VASP's mean charges of an element differed by 0.01 e in the median, and by about 0.3 e at most, in perchlorates, where our DFT code's match a calculation with all the electrons."}, "notes": ["Sites are numbered by element in the order of the structure's list, and are given only where an element's atoms differ by 0.05 e or more.", "A Bader charge is not an oxidation state: in a salt it's usually smaller, and in an alloy it also counts how the atoms share the space.", "Our own script averages the atoms' charges, and gives any maximum of the density on a bond between two like atoms of a non-metal or metalloid to those atoms.", "Electrons between the atoms, as in an electride, count as an atom's unless the density has a maximum there.", "The values leave out spin–orbit coupling."], "values": {"mean_charges_e": {"W": 1.18, "Pd": -0.52, "Al": 1.7}, "charges_of_unlike_sites_e": {"Pd1": -0.32, "Pd2": -0.6, "Pd3": -0.6, "Pd4": -0.36, "Pd5": -0.67}, "mean_basin_volumes_Å3": {"W": 13.6, "Pd": 16.5, "Al": 7.6}}, "structure": {"cell": {"a": 3.876, "c": 15.573}, "sites": [["W", "1a", 0, 0, 0], ["Pd", "1c", 0.5, 0.5, 0], ["Pd", "1d", 0.5, 0.5, 0.5], ["Pd", "2h", 0.5, 0.5, 0.2482], ["Pd", "4i", 0, 0.5, 0.1221], ["Pd", "4i", 0, 0.5, 0.3754], ["Al", "1b", 0, 0, 0.5], ["Al", "2g", 0, 0, 0.2607]], "relaxed_in": "r²SCAN", "starting_structure": "a calculated one from the Alexandria database"}, "ground_state": {"method": "r²SCAN", "program": "our DFT code", "energy_above_hull_meV_per_atom": 37, "magnetic_order": "none"}, "run_times": {"this_property": ["Our DFT code, r²SCAN single point with Bader charges (16 atoms, 864 k-points): 14 s on 16 vCPUs (AMD EPYC)."]}}